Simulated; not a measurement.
{"material": "amorphous Ga₄₅Sn₃₅Zn₂₀ oxide", "nominal_atomic_percent": {"Ga": 17.48, "O": 61.17, "Sn": 13.59, "Zn": 7.77}, "how_its_cells_were_made": "The learned potential PET-MAD-S 1.6 cooled 6 melts of about 103 atoms (starting temperature 3300 to 3600 K) at 72 to 79 K/ps, with its pressure corrected to DFT's, to 45% of their starting temperature, and then to 300 K in a few ps. VASP, in r²SCAN+rVV10 without spin, then relaxed each glass's atoms and volume at 0 K. Springs kept the hot anions from pairing. So fast a quench leaves more disorder than a real glass has, and the composition may really crystallise or unmix.", "cell": "Number 4 of 6. One cell's values scatter about the glass's.", "atoms_in_the_cell": {"Ga": 18, "O": 63, "Sn": 14, "Zn": 8}, "structure": {"method": "A learned potential's quench, last relaxed in r²SCAN+rVV10 by our DFT code.", "cubic_cell_side_angstrom": 10.725, "positions_angstrom": {"Ga": [[10.08, 7.06, 0.35], [10.39, 4.22, 1.13], [8.04, 3.03, 2.94], [2.01, 10.28, 10.58], [5.02, 4.29, 2.87], [9.46, 1.15, 8.25], [5.62, 4.92, 10.38], [2.23, 2.2, 0.41], [5.89, 7.41, 3.64], [8.53, 9.86, 10.7], [0.67, 6.36, 7.3], [5.06, 0.01, 10.46], [5.67, 8.1, 0.62], [7.64, 5.74, 1.62], [8.96, 8.6, 3.07], [3.42, 3.45, 6.2], [6.81, 10.29, 7.78], [3.74, 0.38, 2.45]], "O": [[4.5, 4.5, 1.11], [4.58, 8.94, 10.13], [0.73, 9.84, 6.42], [2.93, 7.14, 0.53], [9.41, 9.98, 1.69], [0.65, 2.95, 1.98], [2.72, 8.91, 4.38], [2.58, 2.57, 7.89], [6.25, 2.99, 3.49], [9.99, 3.44, 10.33], [2.69, 9.84, 1.58], [3.22, 0.0, 7.0], [9.58, 7.31, 4.43], [7.14, 6.75, 7.26], [0.78, 4.54, 4.22], [7.2, 8.66, 3.58], [6.32, 5.73, 3.04], [6.93, 9.44, 0.76], [0.48, 5.87, 1.24], [8.65, 1.94, 1.57], [8.55, 10.61, 7.13], [9.88, 7.48, 7.45], [3.96, 8.0, 7.44], [9.02, 4.65, 2.47], [5.84, 4.69, 6.2], [3.27, 5.25, 6.49], [1.8, 8.99, 9.37], [4.79, 2.28, 6.42], [8.67, 4.66, 5.99], [10.29, 1.74, 6.45], [9.4, 2.42, 4.16], [1.68, 6.28, 8.81], [8.83, 7.25, 1.73], [5.86, 10.25, 6.2], [1.28, 7.03, 5.73], [8.65, 2.81, 8.27], [4.64, 5.99, 9.04], [1.05, 0.88, 3.53], [9.78, 8.6, 10.01], [7.36, 0.63, 3.92], [7.1, 4.04, 0.84], [2.1, 3.88, 10.54], [4.84, 8.22, 2.32], [3.13, 2.08, 2.04], [0.42, 0.51, 8.6], [9.76, 9.93, 4.29], [7.37, 9.04, 9.0], [6.47, 3.78, 9.11], [4.35, 0.28, 4.18], [7.38, 2.03, 6.06], [8.52, 0.8, 9.88], [3.66, 3.73, 4.11], [3.32, 0.87, 10.15], [5.81, 0.68, 8.92], [0.87, 0.86, 0.46], [0.43, 4.53, 7.23], [0.76, 8.02, 2.88], [5.03, 7.5, 5.24], [2.98, 6.08, 2.99], [9.02, 5.99, 9.96], [5.3, 0.52, 1.47], [6.5, 6.53, 0.25], [1.84, 2.51, 5.53]], "Sn": [[1.49, 0.98, 6.93], [7.23, 3.71, 7.16], [1.91, 2.76, 3.53], [10.36, 3.63, 5.64], [4.09, 9.34, 5.81], [10.4, 0.99, 2.1], [0.66, 8.71, 4.8], [5.03, 6.3, 6.99], [5.8, 1.47, 4.92], [8.13, 2.84, 10.29], [8.86, 0.71, 5.27], [2.77, 7.98, 2.41], [3.2, 7.53, 9.31], [8.32, 7.35, 8.76]], "Zn": [[2.48, 5.79, 4.78], [10.6, 6.09, 3.23], [1.63, 4.16, 8.74], [8.54, 6.63, 5.85], [6.69, 10.28, 2.49], [2.67, 5.29, 1.03], [4.18, 1.38, 8.12], [0.2, 9.2, 8.25]]}}, "density": {"method": "The volume that VASP's r²SCAN+rVV10 gave after the learned potential's quench.", "known_error": "It was 4% from the measured density (root mean square) in 45 oxide glasses and dense films.", "g_per_cm3": 5.99}, "thermal_conductivity": {"method": "Calculated by the harmonic theory of Allen and Feldman, in r²SCAN+rVV10 without spin, by our plane-wave PAW DFT code. That relaxed the cell's atoms again at its volume, to 0.003 eV/Å, and found its force constants by perturbation theory, at 500 eV and Γ. They were interpolated to 4×4×4 wavevectors, with the long-ranged forces of the Born charges. A mode's diffusivity sums its couplings to the others by the heat flux, and we gave that sum's delta function a Gaussian's standard deviation of 1 meV, which is four spacings of the lower half of the modes. The modes have Bose–Einstein statistics, and the structure is frozen at every temperature. Anharmonicity, the long free paths of sound waves, any electrons' heat and a film's interfaces are left out.", "known_error": "It usually reads low, and it failed its check on films. For about 55 bulk oxide glasses at room temperature, it gave a median 0.8 of the measured value, and 0.65 to 1.1 for eight in ten. About a quarter of those were measured as diffusivities, which we multiplied by our own heat capacities. For 19 oxide and nitride films the median was 0.8 too, but that range was 0.5 to 1.6, and it predicted the changes between one laboratory's films no better than assuming none. In–Zn and In–Ga–Zn oxides read 0.45 to 0.75, and no oxide of Hf or Zr could be checked. Other temperatures are nearly unchecked, and the cold values can be much lower still, as Si₃N₄'s was at 100 K.", "at_300_k_w_per_m_k": 0.858, "along_x_y_and_z_at_300_k_w_per_m_k": [0.837, 0.857, 0.88], "by_temperature_w_per_m_k": {"100 K": 0.47, "150 K": 0.626, "200 K": 0.732, "250 K": 0.806, "300 K": 0.858, "400 K": 0.922, "500 K": 0.958, "600 K": 0.979}}, "dielectric_response": {"method": "Perturbation theory in r²SCAN+rVV10 by our DFT code, on a shifted 2×2×2 mesh, with the ions' part from the harmonic modes at Γ. One soft mode can dominate that part in a cell.", "known_error": "These weren't themselves checked against measurements. In 356 oxide cells both constants were a median 2% above those of a method in VASP, whose static constant erred by about 25% against measured oxides. That one was 1.6 to 1.8 times too high for five of nine films with much La or Zr, and only 0.4 to 0.6 of the four highest measured constants, those of Nb₂O₅, SrTa₂O₆, LaLuO₃ and a bismuth borate.", "electronic_dielectric_constant": 4.05, "static_dielectric_constant": 17.3, "mean_born_charges_e": {"Ga": 2.99, "O": -2.03, "Sn": 4.04, "Zn": 2.21}}, "run_times": ["r²SCAN+rVV10 relaxation, perturbation theory with a field and Allen–Feldman sums in our DFT code (103 atoms): 617 s on 16 vCPUs (AMD EPYC)."]}